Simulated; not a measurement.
{"formula": "Y3TiO5(OH)3", "space_group": "P2_1/m", "property": "electric field gradients and quadrupole couplings", "method": {"name": "r²SCAN", "program": "dft", "known_error": "In our tests on 74 crystals, 83 quadrupole couplings of various elements lay typically 10% from the measured ones, and within 25% four times in five, though small ones can be far off."}, "notes": ["The gradients are for atoms at rest. Vzz is the tensor's principal value of largest size. A coupling is the size of eQVzz/h, for the isotope's tabulated quadrupole moment Q (Stone, IAEA, INDC(NDS)-0833, 2021). A site's number counts its element's sites in the structure's order.", "Our tests had no ²H. Where water or a CH₃, NH₃ or NH₄ group turns, a measured coupling is an average, and can be far smaller.", "The remaining notes are on the crystal's structure and ground state.", "In a wide-gap oxide of Ti, V, Nb, Ta, Mo or W, the gap in r²SCAN is typically 0 to 15% below the measured edge of absorption, by our tests."], "caution": "Some of these results are doubtful; see the notes after them.", "structure": {"cell": {"a": 5.553, "b": 10.35, "c": 5.901, "beta": 105.2}, "sites": [["Y", "2e", 0.2245, 0.25, 0.1985], ["Y", "4f", 0.3168, 0.0398, 0.6966], ["Ti", "2e", 0.8106, 0.25, 0.5341], ["O", "2e", 0.4326, 0.25, 0.8945], ["O", "2e", 0.9306, 0.25, 0.8444], ["O", "4f", 0.0029, 0.6241, 0.5952], ["O", "4f", 0.2721, 0.0184, 0.0633], ["O", "4f", 0.4607, 0.6294, 0.5411], ["H", "2e", 0.6122, 0.25, 0.9133], ["H", "4f", 0.1582, 0.5477, 0.0869]], "relaxed_in": "r²SCAN", "starting_structure": "a guess, made by putting other elements into another crystal's structure, and relaxing or resizing it with learned potentials"}, "values": {"sites": {"Y1": {"Vzz_1e21_V_per_m2": -3.69, "asymmetry": 0.51}, "Y2": {"Vzz_1e21_V_per_m2": -5.72, "asymmetry": 0.1}, "Ti": {"Vzz_1e21_V_per_m2": 2.87, "asymmetry": 0.5, "Vzz_axis": "towards a neighbouring O", "isotope": "49Ti", "quadrupole_coupling_size_MHz": 17.2, "highest_NQR_line_MHz": 3.58}, "O1": {"Vzz_1e21_V_per_m2": 10.6, "asymmetry": 0.01, "isotope": "17O", "quadrupole_coupling_size_MHz": 6.56, "highest_NQR_line_MHz": 1.97}, "O2": {"Vzz_1e21_V_per_m2": -1.07, "asymmetry": 0.45, "isotope": "17O", "quadrupole_coupling_size_MHz": 0.659, "highest_NQR_line_MHz": 0.191}, "O3": {"Vzz_1e21_V_per_m2": -0.96, "asymmetry": 0.42, "isotope": "17O", "quadrupole_coupling_size_MHz": 0.596, "highest_NQR_line_MHz": 0.173}, "O4": {"Vzz_1e21_V_per_m2": 12.0, "asymmetry": 0.17, "isotope": "17O", "quadrupole_coupling_size_MHz": 7.43, "highest_NQR_line_MHz": 2.22}, "O5": {"Vzz_1e21_V_per_m2": -2.11, "asymmetry": 0.93, "isotope": "17O", "quadrupole_coupling_size_MHz": 1.3, "highest_NQR_line_MHz": 0.349}, "H1": {"Vzz_1e21_V_per_m2": 3.8, "asymmetry": 0.0, "isotope": "2H", "quadrupole_coupling_size_MHz": 0.262, "highest_NQR_line_MHz": 0.197}, "H2": {"Vzz_1e21_V_per_m2": 4.25, "asymmetry": 0.01, "isotope": "2H", "quadrupole_coupling_size_MHz": 0.294, "highest_NQR_line_MHz": 0.221}}}, "ground_state": {"method": "r²SCAN", "program": "dft", "energy_above_hull_meV_per_atom": 0, "magnetic_order": "none"}, "notes_on_the_results": {"notes": ["Where the asymmetry is near 1, Vzz's sign and axis say little."]}, "run_times": {"this_property": ["r²SCAN single point with electric field gradients (30 atoms, 126 k-points): 19 s on 16 vCPUs (Intel Xeon)."]}}